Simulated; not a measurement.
{"formula": "RhGeF6", "space_group": "P-1", "property": "relaxed structure and formation energy", "method": {"name": "r²SCAN", "program": "dft", "known_error": "On oxides and halides in our tests, it missed measured formation enthalpies by 0.07 eV per atom and volumes by 1% on average. Its competing phases and elements may have used any of our builds. Put on one zero, their energies agreed within 0.13 meV per atom in nine of ten, but about one magnetic run in fifty ended in another state."}, "notes": ["A learned potential took the relaxation's first steps, and DFT finished it. No distortion of lower symmetry was looked for, except any that an order of spins or orbitals brings, so the crystal may be unstable against one.", "The hull is built from a list of measured and predicted phases of these elements, in the same method. Most of those were relaxed by a learned potential and then loosely by DFT, which in a few left the potential's cell as it was.", "In our tests the cohesive energies of 22 transition metals missed by 0.4 eV per atom on average, and a compound carries its elements' errors in proportion.", "A label such as F1 counts that element's sites, in the structure's order.", "The formation energy is relative to fcc Rh, diamond Ge and F₂ molecules.", "Our list of phases has no other structure of this formula, so none was compared.", "The calculation leaves out spin–orbit coupling, which is strong on Rh, and can change or remove the moments, and with them the order and any gap.", "r²SCAN can choose the wrong magnetic order, or give one to a crystal that really has none."], "caution": "Some of these results are doubtful; see the notes after them.", "values": {"formation_energy_eV_per_atom": -2.16, "energy_above_hull_meV_per_atom": 26, "cohesive_energy_eV_per_atom": 3.98, "band_gap_eV": 1.34, "gap_is_direct": false, "least_direct_gap_eV": 1.45, "density_g_per_cm3": 4.89, "volume_Å3_per_atom": 12.28, "magnetic_order": "ferromagnetic", "kind_of_order_is_decided_in_this_method": false, "net_moment_μB_per_formula_unit": 1.0, "dimensions_of_bonding": 3, "is_polar": false, "nearest_neighbours_Å": {"Ge–F": 1.76, "Rh–F": 2.05}, "neighbours": {"Rh": "6 F (4 at 2.05 and 2 at 2.38 Å) [RhF₆ octahedron, uneven bonds, angles 86 to 94°]", "Ge": "6 F (2 at 1.76 and 4 at 1.83 Å) [GeF₆ octahedron]", "F1": "1 Ge at 1.83 Å and 1 Rh at 2.05 Å (Ge–F–Rh 135°)", "F2": "1 Ge at 1.83 Å and 1 Rh at 2.05 Å (Ge–F–Rh 134°)", "F3": "1 Ge at 1.76 Å and 1 Rh at 2.38 Å (Ge–F–Rh 137°)"}, "shortest_distances_of_other_pairs_Å": {"Rh–Ge": 3.57}, "lowest_mixture_of_other_formulas": [{"formula": "GeF4", "space_group": "Cmce", "share_of_atoms": 0.625, "formation_energy_eV_per_atom": -2.532, "structure_is_from": "our own calculations"}, {"formula": "RhF3", "space_group": "R-3c", "share_of_atoms": 0.333, "formation_energy_eV_per_atom": -1.811, "structure_is_from": "the Materials Project"}, {"formula": "Rh", "share_of_atoms": 0.042}], "energy_above_that_mixture_meV_per_atom": 26}, "structure": {"cell": {"a": 4.865, "b": 5.064, "c": 5.261, "alpha": 63.94, "beta": 89.71, "gamma": 61.03}, "sites": [["Rh", "1a", 0, 0, 0], ["Ge", "1f", 0.5, 0, 0.5], ["F", "2i", 0.123, 0.1513, 0.2606], ["F", "2i", 0.2643, 0.1514, 0.7321], ["F", "2i", 0.4446, 0.4132, 0.2878]], "relaxed_in": "r²SCAN", "before_relaxation": {"source": "a calculated one from the Alexandria database", "space_group": "P-1", "cell": {"a": 5.014, "b": 5.183, "c": 5.362, "alpha": 63.32, "beta": 89.78, "gamma": 61.13}, "sites": [["Rh", "1a", 0, 0, 0], ["Ge", "1f", 0.5, 0, 0.5], ["F", "2i", 0.1295, 0.141, 0.2613], ["F", "2i", 0.2643, 0.1418, 0.7338], ["F", "2i", 0.4289, 0.4213, 0.285]]}}, "notes_on_the_results": {"notes": ["Another state ties with parallel spins, which are shown by convention.", "The lowest orders that were compared lie within 1 meV per magnetic atom of each other, so in this method the crystal would order only below about 10 K, if at all, unless other pairs of spins couple more strongly.", "Through its 6 F, Rh shares corners with 6 Ge. Through its 6 F, Ge shares corners with 6 Rh.", "The GeF₄ in the mixture lies 4 meV per atom below a measured form, which is in space group I-43m (COD 1530188).", "The magnetic order is undecided, since the lowest states are too close to rank with confidence.", "The gap depends on the order: in r²SCAN and on the same k-points, another state, with opposed spins and no net moment, has a gap that is 0.18 eV wider.", "The band gap is indirect, from Γ to a point near k = (0.46, 0.26, 0.5). Both edges of the gap belong to the majority spin. The least direct gap within one spin lies at a point near k = (0.52, 0.3, 0.48). Here k is in the reciprocal axes of the conventional cell.", "Without a U, the gap in r²SCAN of a compound with moments on an open d shell can be several times too narrow."]}, "run_times": {"relaxation_and_ground_state": ["The learned potential PET-MAD, first guess at the structure, which DFT may not use (8 atoms): 13 s on 4 vCPUs (AMD EPYC).", "r²SCAN single point, 10 runs (8 atoms): from 7 s (5×5×5 k-mesh, light settings) to 15 s (144 k-points, spin-polarised, light settings) on 4 vCPUs (AMD EPYC), summing to 2.2 min.", "r²SCAN single point, 10 runs (spin-polarised): from 6 s (16 atoms, 60 k-points, light settings) to 21 s (16 atoms, 216 k-points) on 16 vCPUs, summing to 1.7 min.", "r²SCAN relaxation (8 atoms, 100 k-points, spin-polarised, 7 steps): 13 s on 16 vCPUs (AMD EPYC).", "r²SCAN single point with band energies, 3 runs (8 atoms, 432 k-points, spin-polarised): from 17 s (bands at 37 k-points) to 25 s (bands at 323 k-points) on 16 vCPUs, summing to 59 s.", "Together these used 56 vCPU-minutes."]}}